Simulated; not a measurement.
{"formula": "Ba3SrI8", "space_group": "I4/mmm", "property": "electric field gradients and quadrupole couplings", "method": {"name": "r²SCAN+rVV10", "program": "dft", "known_error": "In our tests on 74 crystals, 83 quadrupole couplings of various elements lay typically 10% from the measured ones, and within 25% four times in five, though small ones can be far off."}, "notes": ["The gradients are for atoms at rest. Vzz is the tensor's principal value of largest size. A coupling is the size of eQVzz/h, for the isotope's tabulated quadrupole moment Q (Stone, IAEA, INDC(NDS)-0833, 2021). A site's number counts its element's sites in the structure's order.", "Spin–orbit coupling is left out, which can move the gradients at and beside I. In our tests it moved some heavy elements' by next to nothing, and Bi's in Bi₂Se₃ by over half.", "The remaining notes are on the crystal's structure and ground state.", "The gap of a halide in r²SCAN+rVV10 is typically 25 to 35% too narrow, by our tests."], "structure": {"cell": {"a": 8.18, "c": 16.354}, "sites": [["Ba", "2a", 0, 0, 0], ["Ba", "4d", 0, 0.5, 0.25], ["Sr", "2b", 0, 0, 0.5], ["I", "16m", 0.2459, 0.2459, 0.3769]], "relaxed_in": "r²SCAN+rVV10", "starting_structure": "a calculated one from the Materials Project"}, "values": {"sites": {"Ba1": {"Vzz_1e21_V_per_m2": 0.7, "asymmetry": 0.0, "isotope": "137Ba", "quadrupole_coupling_size_MHz": 4.02, "highest_NQR_line_MHz": 2.01}, "Ba2": {"Vzz_1e21_V_per_m2": -0.33, "asymmetry": 0.0, "isotope": "137Ba", "quadrupole_coupling_size_MHz": 1.91, "highest_NQR_line_MHz": 0.953}, "Sr": {"Vzz_1e21_V_per_m2": 0.0}, "I": {"Vzz_1e21_V_per_m2": 2.71, "asymmetry": 0.12, "Vzz_axis": "towards a neighbouring Sr", "isotope": "127I", "quadrupole_coupling_size_MHz": 45.1, "highest_NQR_line_MHz": 13.5}}}, "ground_state": {"method": "r²SCAN+rVV10", "program": "dft", "energy_above_hull_meV_per_atom": 43, "magnetic_order": "none"}, "notes_on_the_results": {"notes": ["Among the atoms of I, Vzz lies along 4 different directions.", "By Löwdin's projections, I's p orbital along the axis of Vzz holds 1.80 electrons, and the two across it 1.80 each on average. These counts move charge from anions to cations, so they compare only between sites with like neighbours, and to about 0.03 electron. In our tests an imbalance of under 0.2 electron followed the gradient poorly.", "At Sr, Vzz is under 0.005 in size, and is counted as zero."]}, "run_times": {"this_property": ["r²SCAN+rVV10 single point with electric field gradients (12 atoms, 75 k-points): 33 s on 4 vCPUs (Intel Xeon).", "r²SCAN+rVV10 single point (12 atoms, 75 k-points): 68 s on 4 vCPUs (Intel Xeon).", "Together these used 6.7 vCPU-minutes."]}}